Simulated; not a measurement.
{"formula": "As2Te3", "space_group": "C2/m", "property": "relaxed structure and ground state", "method": {"name": "r²SCAN+D3", "program": "dft", "in_general": "The crystal is relaxed with density functional theory in a plane-wave PAW code, using r²SCAN+D3, with spin. That is r²SCAN, a meta-GGA functional, with the D3(BJ) correction for dispersion forces. DFT starts from a learned potential's guess (PET-MAD or PET-OMat) where that lies near the starting structure, and from the starting structure too where the guess goes far. A few collinear magnetic orders are tried wherever a moment survives, and the relaxation keeps the starting symmetry unless such an order lowers it. All this is at 0 K, for perfectly ordered crystals, without zero-point energy, spin–orbit coupling or a Hubbard U. D3 adds an attraction between pairs of atoms, whose strength goes by their elements and their numbers of neighbours. It is used with Becke–Johnson damping and without its three-body term. D4 has one, but its pair terms differ too, since they depend on charges and have other fitted numbers. In the binding between layers, chains or molecules, that difference outweighed the triples in about half of 38 crystals that we compared. For some elements the pairs' strength can change abruptly with the number of neighbours, which put steps of up to 75 meV per atom in the energies of their measured crystals as we scaled the cells. Such steps turned up with Cr, Mn, Fe, Co, Ni, Ge, Mo, Tc, Ru, Pd, In, Sn, W, Re, Tl and Pb, though seldom with some of them.", "caveats": ["Spin–orbit coupling, which is left out, may narrow or close this gap. In our tests on 257 tellurides, pooled over methods from PBE and r²SCAN to hybrids and G₀W₀, it took 0.2 eV off the gap in the median, and up to 0.6."]}, "structure": {"cell": {"a": 14.595, "b": 4.018, "c": 9.989, "beta": 94.86}, "sites": [["As", "4i", 0.1179, 0, 0.4381], ["As", "4i", 0.2949, 0, 0.8586], ["Te", "4i", 0.1283, 0, 0.9679], ["Te", "4i", 0.2788, 0, 0.3361], ["Te", "4i", 0.4651, 0, 0.7124]], "relaxed_in": "r²SCAN+D3", "starting_structure": "a measured one from the Crystallography Open Database", "before_relaxation": {"space_group": "C2/m", "cell": {"a": 14.337, "b": 4.015, "c": 9.887, "beta": 95.06}, "sites": [["As", "4i", 0.1129, 0, 0.4404], ["As", "4i", 0.299, 0, 0.8592], ["Te", "4i", 0.1253, 0, 0.9637], ["Te", "4i", 0.278, 0, 0.3406], ["Te", "4i", 0.4711, 0, 0.7116]]}}, "values": {"volume_Å3_per_atom": 29.18, "density_g_per_cm3": 6.06, "formation_energy_eV_per_atom": -0.002, "band_gap_eV": 0.53, "least_direct_gap_eV": 0.64, "magnetic_order": "none"}, "measured": ["Measured at 300 K: a = 14.337 Å, b = 4.015 Å, c = 9.887 Å and β = 95.06° (Morin et al., Inorganic Chemistry 54, 9936, 2015; COD 9017478). The relaxed volume is 3.0% larger. In the measured cell, the relaxed fractional coordinates put every atom within 0.09 Å of its measured place."], "notes_on_the_results": {"notes": ["Relaxed As₂Te₃: space group C2/m, 10 atoms in the primitive cell, 29.18 Å³ per atom, 6.06 g/cm³", "Neighbours: As1 has 3 Te (1 at 2.64 and 2 at 2.73 Å). As2 has 6 Te at 2.75 to 2.99 Å. Te1 has 3 As (1 at 2.75 and 2 at 2.82 Å). Te2 has 3 As (1 at 2.64 and 2 at 2.94 Å). Te3 has 3 As (2 at 2.73 and 1 at 2.99 Å).", "The strongest bonds, judged by their lengths, form chains, and the shortest contact between those is As–Te at 3.29 Å.", "DFT ends in this structure both from the starting structure and from a learned potential's guess.", "Formation energy: −0.002 eV per atom, from grey As (space group R-3m) and trigonal Te (space group P3_121).", "Magnetism: no moments survive from a start with parallel spins.", "Band gap (r²SCAN+D3): 0.53 eV, indirect, from a point near k = (1, 0.18, 0) to the zone-boundary point k = (1, 0, −0.5). The least direct gap is 0.64 eV, at a point near k = (0.03, 0, 0.31). Spin–orbit coupling, which is left out, may narrow or close this gap. In our tests on 257 tellurides, pooled over methods from PBE and r²SCAN to hybrids and G₀W₀, it took 0.2 eV off the gap in the median, and up to 0.6. Here k is in the reciprocal axes of the conventional cell."]}, "run_times": {"this_calculation": ["r²SCAN+D3 single point, 2 runs (10 atoms, spin-polarised): 47 s (36 k-points) and 47 s (40 k-points) on 4 vCPUs (Intel Xeon).", "r²SCAN+D3 relaxation, 2 runs (10 atoms): 12 s (81 k-points, 10 steps) and 23 s (120 k-points, 6 steps) on 16 vCPUs.", "r²SCAN+D3 relaxation (10 atoms, 40 k-points, 7 steps): 17 s on 4 vCPUs (AMD EPYC).", "r²SCAN+D3 single point with band energies, 3 runs (10 atoms, 96 k-points): from 17 s (bands at 78 k-points) to 41 s (bands at 140 k-points) on 16 vCPUs, summing to 84 s.", "r²SCAN+D3 single point with band energies (10 atoms, 96 k-points, bands at 35 k-points): 12 s on 4 vCPUs (AMD EPYC).", "s-dftd3, D3 dispersion energies at several volumes (10 atoms): 1 s on 4 vCPUs (Intel Xeon).", "Together these used 40 vCPU-minutes."]}}